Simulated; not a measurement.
{"formula": "MnPd3", "space_group": "Fm-3m", "property": "plasma frequency and Fermi velocity", "method": {"name": "r²SCAN", "program": "The DFT code and BoltzTraP2 26.3.1", "known_error": "In our tests on 28 metals, its plasma frequencies missed the measured ones by 13% in the median and were mostly too high, most of all in the magnets Fe and FeSn, at 1.7 and 2.6 times the measured."}, "notes": ["BoltzTraP2 interpolated the bands from 11473 irreducible k-points. The sums over the Fermi surface are at 300 K, without spin–orbit coupling, averaged over magnetic domains. The plasma frequency is Drude's, unscreened. All electrons are taken to have one mean free path λ, which isn't calculated. Correlations that make electrons heavier are left out.", "These are the figures of the magnetic order that is given, and can change much with that order.", "The remaining notes are on the crystal's structure and ground state.", "r²SCAN can give a metal moments that are too large, or that the real one lacks, and can choose the wrong order."], "caution": "Some of these results are doubtful; see the notes after them.", "values": {"plasma_frequency_eV": 2.76, "rms_fermi_velocity_1e5_m_per_s": 3.98, "resistivity_times_mean_free_path_1e-16_ohm_m2": 29.9}, "structure": {"cell": {"a": 6.225}, "sites": [["Mn", "4a", 0, 0, 0], ["Pd", "4b", 0.5, 0.5, 0.5], ["Pd", "8c", 0.25, 0.25, 0.25]], "relaxed_in": "r²SCAN", "starting_structure": "a calculated one from the Alexandria database"}, "ground_state": {"method": "r²SCAN", "program": "dft", "energy_above_hull_meV_per_atom": 70, "magnetic_order": "antiferromagnetic"}, "notes_on_the_results": {"notes": ["On their own k-mesh, these sums have 0.28 states per eV and atom at the Fermi level.", "These figures aren't quite converged: between the two densest k-meshes that were used, the lowest, the middle and the highest plasma frequency differ by 0.13, 0.13 and 0.16 eV, and their root mean square by 5%.", "The remaining notes are on the crystal's structure and ground state.", "The crystal lies 70 meV per atom above another structure of this formula, a measured one (COD 1523902) in space group I4/mmm."]}, "run_times": {"this_property": ["r²SCAN single point with band energies, 39 runs (8 atoms, 864 k-points, spin-polarised): from 13 s (bands at 88 k-points) to 39 s (bands at 416 k-points) on 16 vCPUs, summing to 14 min.", "BoltzTraP2, band interpolation and Boltzmann transport, 4 runs (8 atoms, 10 bands): from 10 s (88 irreducible k-points) to 18 s (1,248 irreducible k-points) on 4 vCPUs (Intel Xeon), summing to 51 s.", "BoltzTraP2, band interpolation and Boltzmann transport, 2 runs (8 atoms, 10 bands): 71 s (3,818 irreducible k-points) and 9.7 min (11,473 irreducible k-points) on 32 vCPUs (AMD EPYC).", "Together these used 9.5 vCPU-hours."]}}